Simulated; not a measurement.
{"formula": "Ca3Al2N4", "space_group": "P2_12_12_1", "property": "band gap under pressure", "method": {"name": "r²SCAN, from cells of slightly less and more volume with the shape and atoms relaxed, at 0 K", "program": "dft", "known_error": "In our tests of r²SCAN on nine mostly stiff crystals without moments, the gap's dE/d ln V was on average 1.0 eV from the measured one and its dE/dP 7 meV per GPa, though a soft crystal's error per GPa can be many times that."}, "notes": ["The remaining notes are on the crystal's structure and ground state.", "The gap in r²SCAN is typically 20 to 30% too narrow, by our tests."], "structure": {"cell": {"a": 5.809, "b": 10.668, "c": 15.826}, "sites": [["Ca", "4a", 0.0022, 0.0105, 0.4265], ["Ca", "4a", 0.0327, 0.5093, 0.6799], ["Ca", "4a", 0.0368, 0.9719, 0.2038], ["Ca", "4a", 0.2077, 0.7586, 0.5617], ["Ca", "4a", 0.222, 0.7326, 0.9412], ["Ca", "4a", 0.2394, 0.7361, 0.3332], ["Al", "4a", 0.0074, 0.0183, 0.6309], ["Al", "4a", 0.0137, 0.9911, 0.0069], ["Al", "4a", 0.2368, 0.2436, 0.6283], ["Al", "4a", 0.2447, 0.7503, 0.7486], ["N", "4a", 0.0194, 0.1664, 0.7035], ["N", "4a", 0.0226, 0.2081, 0.328], ["N", "4a", 0.1186, 0.3651, 0.1724], ["N", "4a", 0.1197, 0.3727, 0.5656], ["N", "4a", 0.1289, 0.8872, 0.6907], ["N", "4a", 0.1293, 0.1265, 0.9421], ["N", "4a", 0.2183, 0.526, 0.4113], ["N", "4a", 0.2254, 0.0956, 0.5553]], "relaxed_in": "r²SCAN", "starting_structure": "a measured one from the Crystallography Open Database"}, "values": {"gap_slope_with_pressure_meV_per_GPa": 38.0, "gap_slope_with_log_volume_eV": -4.44, "least_direct_gap_slope_with_log_volume_eV": -4.11, "hydrostatic_bulk_modulus_GPa": 117}, "ground_state": {"method": "r²SCAN", "program": "dft", "energy_above_hull_meV_per_atom": 0, "band_gap_eV": 2.75, "magnetic_order": "none"}, "notes_on_the_results": {"notes": ["With 2% less and more volume (steps of 0.02 in ln V), and the shape and atoms relaxed, the pressure changes by +2.43 and −2.25 GPa, which is a bulk modulus of 117 GPa. Each 1% of volume changes a by 0.39%, b by 0.32% and c by 0.29%.", "The r²SCAN gap changes by +88 meV when squeezed and by −89 meV when stretched, so dE/d ln V is −4.44 eV and dE/dP is 38.0 meV per GPa.", "The least direct gap changes by +82 meV when squeezed and by −83 meV when stretched, so its dE/d ln V is −4.11 eV and its dE/dP is 35.1 meV per GPa."]}, "run_times": {"this_property": ["r²SCAN relaxation in a fixed cell, 6 runs (72 atoms, 40 k-points): from 82 s (2 steps) to 4.2 min (4 steps) on 16 vCPUs (Intel Xeon), summing to 14 min.", "r²SCAN single point with band energies, 3 runs (72 atoms, 12 k-points): from 88 s (bands at 38 k-points) to 2.2 min (bands at 42 k-points) on 16 vCPUs (Intel Xeon), summing to 5.2 min.", "Together these used 5.2 vCPU-hours."]}}